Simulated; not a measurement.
{"formula": "FeOsO4", "space_group": "I4_1md", "property": "electric field gradients and quadrupole couplings", "method": {"name": "r²SCAN+U (U = 2.5 eV on Fe)", "program": "dft", "known_error": "These runs use the DFT code's usual PAW data, as the ground state did."}, "notes": ["The gradients are for atoms at rest. Vzz is the tensor's principal value of largest size. A coupling is the size of eQVzz/h, for the isotope's tabulated quadrupole moment Q (Stone, IAEA, INDC(NDS)-0833, 2021). A site's number counts its element's sites in the structure's order.", "Spin–orbit coupling is left out, which can move the gradients at and beside Os. In our tests it moved some heavy elements' by next to nothing, and Bi's in Bi₂Se₃ by over half.", "We haven't compared a gradient at Os with measurement, so the known error doesn't cover it.", "The gradients are those of the magnetic state, whose order, uneven filling of the orbitals or slight distortion can give a site a gradient or an asymmetry that the structure's symmetry forbids. Where it makes a site's atoms differ, the largest is given. An NQR line leaves out the hyperfine field of that order, which would split it.", "The gradient at Os depends on how its open d shell is filled, which spin–orbit coupling, left out here, can change. In our tests on four salts of Fe with nearly degenerate d orbitals, the splittings were mostly 1.6 to 3 times too large.", "The remaining notes are on the crystal's structure and ground state.", "The ground state's two gaps alone don't show whether spin–orbit coupling has inverted the bands.", "The magnetic orders were compared without spin–orbit coupling, which is strong on Os, and can change which is lowest.", "r²SCAN+U can choose the wrong magnetic order, or give one to a crystal that really has none."], "caution": "Some of these results are doubtful; see the notes after them.", "values": {"sites": {"Fe": {"Vzz_1e21_V_per_m2": -4.32, "asymmetry": 0.39}, "Os": {"Vzz_1e21_V_per_m2": -6.18, "asymmetry": 0.36, "Vzz_axis": "along c", "isotope": "189Os", "quadrupole_coupling_size_MHz": 128, "highest_NQR_line_MHz": 65.6}, "O1": {"Vzz_1e21_V_per_m2": -7.14, "asymmetry": 0.63, "isotope": "17O", "quadrupole_coupling_size_MHz": 4.42, "highest_NQR_line_MHz": 1.24}, "O2": {"Vzz_1e21_V_per_m2": 6.69, "asymmetry": 0.99, "isotope": "17O", "quadrupole_coupling_size_MHz": 4.14, "highest_NQR_line_MHz": 1.1}}}, "structure": {"cell": {"a": 6.481, "c": 6.088}, "sites": [["Fe", "4a", 0, 0, 0], ["Os", "4a", 0, 0, 0.4872], ["O", "8b", 0, 0.198, 0.2507], ["O", "8b", 0, 0.1982, 0.7312]], "relaxed_in": "r²SCAN+U (U = 2.5 eV on Fe)", "starting_structure": "a calculated one from the Open Quantum Materials Database"}, "ground_state": {"method": "r²SCAN+U", "program": "dft", "energy_above_hull_meV_per_atom": 6, "magnetic_order": "antiferromagnetic"}, "notes_on_the_results": {"notes": ["By Löwdin's projections in the DFT code, Os's d orbitals hold 5.71 electrons, and dxy + dx²−y² − (dxz + dyz)/2 − dz² is +0.05, with z along the axis of Vzz. These counts move charge from anions to cations, so they compare only between sites with like neighbours, and to about 0.03 electron. A positive imbalance makes Vzz more positive, but uneven p orbitals, which aren't counted, often outweigh it.", "Where the asymmetry is near 1, Vzz's sign and axis say little.", "The remaining notes are on the crystal's structure and ground state.", "The crystal lies 6 meV per atom above another structure of this formula, one from our own calculations in space group P2_12_12.", "The electrons with a U may settle in several states, and this is the lowest that a search found in this cell.", "The crystal has moments on Os, which has no U, and in our tests on such compounds so narrow a gap in r²SCAN+U was typically a seventh of HSE06's."]}, "run_times": {"this_property": ["r²SCAN+U single point with electric field gradients (12 atoms, 7×7×7 k-mesh, spin-polarised): 2.9 min on 4 vCPUs (Intel Xeon).", "r²SCAN+U single point (12 atoms, 7×7×7 k-mesh, spin-polarised): 47 s on 16 vCPUs (Intel Xeon).", "Together these used 24 vCPU-minutes."]}}